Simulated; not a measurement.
{"formula": "Ca3AgAl3Sn2", "space_group": "P-62m", "property": "orbital make-up of the electronic states", "method": {"name": "r²SCAN, with Löwdin's projections of the states", "program": "our DFT code", "known_error": "In our tests on 61 crystals, our DFT code and VASP agreed within 0.05 eV on a centre and 1 point on a share nine times in ten, but another choice of orbitals often changes a share by 10 to 60% of itself, and typically moves a centre by 0.1 eV, or by 0.3 for an early metal's d and 0.7 for a metal's p."}, "notes": ["Our DFT code projects the states on free atoms' orbitals, made orthogonal by Löwdin's method, and our own script averages over energy, so counts and shares are approximate.", "A shell's centre is the mean energy of the middle 80% of its filled states, over all its element's atoms, and its marks are the means around their 10% and 90% points. Its count includes its share of the bonds, so a formally empty shell has one too.", "Energies are from the Fermi level, and states are counted down to −12 eV, or −17 for Al 3p, Sn 5s and Sn 5p. A shell may have gaps between its marks, so its centre is a mean and needn't be a level. Weight in a distant band can pull a mark far out, and the centre too.", "Densities of states are of both spins, and are converged to about 5%, except beside narrow peaks and in dips. Those at the Fermi level are averaged over about 0.1 eV, so beside a steep edge they take in its tail.", "The rest of the states lies in shells that aren't named, such as most elements' outer s, or in no orbital, as between the atoms. Most metals' empty p shells aren't projected on, so their neighbours' counts and shares take in part of that weight.", "The empty d shell of Ca is projected on for the shares, and not for the counts.", "The d shell of Ca is wide enough to take in part of the neighbours' states, so its weight at the Fermi level can be too high.", "These states are calculated without spin–orbit coupling, which would split Sn 5p."], "structure": {"cell": {"a": 7.287, "c": 4.575}, "sites": [["Ca", "3f", 0.4179, 0, 0], ["Ag", "1a", 0, 0, 0], ["Al", "3g", 0.7736, 0, 0.5], ["Sn", "2d", "1/3", "2/3", 0.5]], "relaxed_in": "r²SCAN", "starting_structure": "a calculated one from the Alexandria database"}, "values": {"filled_shells": {"Ag 4d": {"electrons_per_atom": 9.7, "centre_eV": -5.58, "lower_mark_eV": -6.0, "upper_mark_eV": -4.9}, "Al 3p": {"electrons_per_atom": 2.5, "centre_eV": -3.01, "lower_mark_eV": -7.4, "upper_mark_eV": -0.7}, "Sn 5s": {"electrons_per_atom": 1.5, "centre_eV": -7.58, "lower_mark_eV": -9.0, "upper_mark_eV": -3.4}, "Sn 5p": {"electrons_per_atom": 3.6, "centre_eV": -2.31, "lower_mark_eV": -5.0, "upper_mark_eV": -0.8}}, "states_at_the_fermi_level_per_eV_per_atom": 0.22, "mean_states_per_eV_per_atom_in_ranges_from_the_fermi_level": {"−1.5 to 0 eV": 0.43, "−0.3 to 0 eV": 0.2, "0 to 0.3 eV": 0.25, "0 to 1.5 eV": 0.35}, "shares_at_the_fermi_level_percent": {"Al 3p": 30, "Ca 3d": 23, "Sn 5p": 20, "Sn 5s": 4, "Ag 4d": 3, "the rest": 20}, "states_at_the_fermi_level_per_eV_per_atom_of_its_element": {"Ca 3d": 0.16, "Ag 4d": 0.065, "Al 3p": 0.2, "Sn 5s": 0.038, "Sn 5p": 0.2}}, "ground_state": {"method": "r²SCAN", "program": "our DFT code", "energy_above_hull_meV_per_atom": 12, "magnetic_order": "none"}, "notes_on_the_results": {"notes": ["Within 1.5 eV of the Fermi level the density of states, per eV and atom and averaged over about 0.1 eV, is highest (0.72) at −1.05 eV. It stays above half of that from −2.98 to −0.58 eV, which reaches beyond those 1.5 eV. Within 1.5 eV of the Fermi level it is lowest (0.20) at −0.15 eV."]}, "run_times": {"this_property": ["Our DFT code, r²SCAN single point with density of states, 2 runs (9 atoms, 288 k-points, 1,694-point k-mesh for the density of states): 19 to 21 s each on 16 vCPUs (AMD EPYC).", "Of these, the runs added for the analysis of the shells (methods run: r²SCAN) used 5.1 vCPU-minutes.", "Of these, the runs added for the analysis of the Fermi level (methods run: r²SCAN) used 5.6 vCPU-minutes.", "A calculation may also rest on runs that weren't added for it."]}}